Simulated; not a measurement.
{"formula": "C4H6AgF6N2Sb", "space_group": "P2_1/c", "property": "relaxed structure and formation energy", "method": {"name": "r²SCAN+rVV10", "program": "dft", "known_error": "On molecular and organic crystals with hydrogen in our tests, none with a Hubbard U, it put 14 formation energies 0.1 eV per atom below their measured enthalpies, and made volumes 5% too small, on average. Its competing phases and elements may have used any of our builds. Put on one zero, their energies agreed within 0.13 meV per atom in nine of ten, but about one magnetic run in fifty ended in another state."}, "notes": ["A learned potential took the relaxation's first steps, and DFT finished it. No distortion of lower symmetry was looked for, except any that an order of spins or orbitals brings, so the crystal may be unstable against one.", "The values with spin–orbit coupling rest on a further run, with no atom moved. All the others leave it out.", "The hull is built from a list of measured and predicted phases of these elements, in the same method. Most of those were relaxed by a learned potential and then loosely by DFT, which in a few left the potential's cell as it was.", "In our tests the cohesive energies of 22 transition metals missed by 0.4 eV per atom on average, and a compound carries its elements' errors in proportion.", "The formation energy leaves out zero-point energy, which matters with so much hydrogen.", "The cohesive energy is relative to free atoms, and not to free molecules.", "An organic compound can lie far above the hull and still keep, since its bonds change only over high barriers.", "The groups are judged by their atoms' distances, and leave out bonds to metals.", "A label such as C1 counts that element's sites, in the structure's order.", "Our list of phases has no other structure of this formula, so none was compared.", "r²SCAN+rVV10 puts Cu's and Ag's filled d levels too high, so such a compound's gap is typically 0.6 to 1.1 eV too narrow, and can close."], "structure": {"cell": {"a": 7.732, "b": 8.599, "c": 8.9, "beta": 125.74}, "sites": [["Ag", "2a", 0, 0, 0], ["Sb", "2c", 0, 0, 0.5], ["C", "4e", 0.4016, 0.1736, 0.064], ["C", "4e", 0.4529, 0.7275, 0.9418], ["N", "4e", 0.2844, 0.0951, 0.0686], ["H", "4e", 0.316, 0.7054, 0.4111], ["H", "4e", 0.3987, 0.6348, 0.8398], ["H", "4e", 0.465, 0.1779, 0.4196], ["F", "4e", 0.0754, 0.0609, 0.3399], ["F", "4e", 0.1203, 0.6993, 0.026], ["F", "4e", 0.2686, 0.0695, 0.7052]], "relaxed_in": "r²SCAN+rVV10", "before_relaxation": {"source": "a measured one from the Crystallography Open Database", "space_group": "P2_1/c", "cell": {"a": 7.799, "b": 8.839, "c": 9.002, "beta": 123.74}, "sites": [["Ag", "2a", 0, 0, 0], ["Sb", "2c", 0, 0, 0.5], ["C", "4e", 0.3968, 0.169, 0.0568], ["C", "4e", 0.4561, 0.7342, 0.9484], ["N", "4e", 0.2801, 0.0943, 0.0598], ["H", "4e", 0.3436, 0.7039, 0.4343], ["H", "4e", 0.3999, 0.6602, 0.8511], ["H", "4e", 0.4746, 0.181, 0.4368], ["F", "4e", 0.0774, 0.0494, 0.3423], ["F", "4e", 0.1048, 0.6959, 0.0243], ["F", "4e", 0.2602, 0.0627, 0.6913]]}}, "values": {"formation_energy_eV_per_atom": -0.946, "energy_above_hull_meV_per_atom": 222, "cohesive_energy_eV_per_atom": 4.23, "band_gap_eV": 3.54, "gap_is_direct": false, "least_direct_gap_eV": 3.56, "density_g_per_cm3": 2.94, "volume_Å3_per_atom": 12.01, "magnetic_order": "none", "formation_energy_with_spin_orbit_eV_per_atom": -0.944, "band_gap_with_spin_orbit_eV": 3.51, "least_direct_gap_with_spin_orbit_eV": 3.53, "covalent_groups_of_non_metals_per_formula_unit": {"C2H3N": 2}, "dimensions_of_bonding": 0, "is_polar": false, "nearest_neighbours_Å": {"C–H": 1.09, "C–N": 1.15, "Sb–F": 1.89, "Ag–N": 2.08}, "neighbours": {"Ag": "2 N at 2.08 Å (180° apart) and 4 F (2 at 2.71 and 2 at 2.78 Å)", "Sb": "6 F (2 at 1.89 and 4 at 1.90 Å) [SbF₆ octahedron]", "C1": "1 N at 1.15 Å and 1 C at 1.43 Å (N–C–C 180°)", "C2": "3 H at 1.09 Å and 1 C at 1.43 Å", "N": "1 C at 1.15 Å and 1 Ag at 2.08 Å (C–N–Ag 160°)", "H1, H2 and H3": "1 C at 1.09 Å", "F1 and F2": "1 Sb at 1.90 Å and 1 Ag at 2.71 to 2.78 Å (Sb–F–Ag 137 to 143°)", "F3": "1 Sb at 1.89 Å"}, "lowest_mixture_of_other_formulas": [{"formula": "NH4SbF6", "space_group": "C2/c", "share_of_atoms": 0.415, "formation_energy_eV_per_atom": -1.826, "structure_is_by_analogy": true}, {"formula": "(NH4)2SbF5", "space_group": "P2_1/m", "share_of_atoms": 0.246, "formation_energy_eV_per_atom": -1.366, "structure_is_from": "the Materials Project"}, {"formula": "C", "share_of_atoms": 0.2}, {"formula": "NH4HF2", "space_group": "Pmna", "share_of_atoms": 0.061, "formation_energy_eV_per_atom": -1.183, "structure_is_from": "the Materials Project"}, {"formula": "Ag", "share_of_atoms": 0.05}, {"formula": "N2", "space_group": "P4_2/mnm", "share_of_atoms": 0.027, "formation_energy_eV_per_atom": -0.047, "structure_is_from": "the Materials Project"}], "energy_above_that_mixture_meV_per_atom": 222}, "measured": ["Measured at 100 K: a = 7.799 Å, b = 8.839 Å, c = 9.002 Å and β = 123.74° (Raducan et al., Chemical Communications, 2011; COD 7106277). The relaxed volume is 6.9% smaller. In the measured cell, the relaxed fractional coordinates put every atom but H within 0.12 Å of its measured place, and every H within 0.25 Å. A measured place of H is often rough, above all where it was found with X-rays, which hardly see H and put it too near the atom that it is bonded to.", "Measured: volume 12.90 Å³/atom (100 K, diffraction)."], "notes_on_the_results": {"notes": ["Its volume ends 7% smaller than in the measured structure from which it began. The calculation leaves out thermal and zero-point expansion.", "Through its 2 N and 4 F, Ag shares corners with 4 Sb. Through its 6 F, Sb shares corners with 4 Ag. That count leaves out C.", "The strongest bonds, judged by their lengths, form separate AgC₄N₂H₆ and SbF₆ groups, and the shortest contact between those is H–F at 2.41 Å. Between atoms other than H it is Ag–F at 2.71 Å.", "The formation energy is relative to fcc Ag, rhombohedral Sb, graphite, N₂ molecules, H₂ molecules and F₂ molecules.", "The relaxed crystal is itself among the listed phases, and the Materials Project or the COD lists a sample in its space group.", "No moments survive from a start with parallel spins.", "The band gap is indirect, from the zone-boundary point k = (0.5, 0, 0) to Γ. The least direct gap lies at Γ. Here k is in the reciprocal axes of the conventional cell."]}, "run_times": {"relaxation_and_ground_state": ["The learned potential PET-MAD, first guess at the structure, which DFT may not use (40 atoms): 15 s on 4 vCPUs (Intel Xeon).", "r²SCAN+rVV10 single point (40 atoms, 3×3×3 k-mesh, spin-polarised): 21 s on 16 vCPUs (Intel Xeon).", "r²SCAN+rVV10 single point (40 atoms, 16 k-points): 21 s on 4 vCPUs (Intel Xeon).", "r²SCAN+rVV10 relaxation, 2 runs (40 atoms): 16 s (90 k-points, 2 steps) and 17 s (3×3×3 k-mesh, 12 steps) on 16 vCPUs (AMD EPYC).", "r²SCAN+rVV10 single point with band energies, 3 runs (40 atoms, 3×3×3 k-mesh): from 11 s (bands at 10 k-points) to 14 s (bands at 21 k-points) on 16 vCPUs, summing to 37 s.", "r²SCAN+rVV10+SOC single point with band energies (40 atoms, 16 k-points, bands at 12 k-points): 49 s on 16 vCPUs (Intel Xeon).", "Together these used 40 vCPU-minutes."]}}